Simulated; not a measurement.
{"material": "K(110) on Ga-ended Ti₂GaC(0001) (211 MAX structure)", "family": "metal films on conducting carbides and nitrides", "design": {"metal": "K(110)", "substrate": "Ti2GaC(0001):Ga"}, "interface": "K(110) on Ga-ended Ti₂GaC(0001) (211 MAX structure)", "metal_structure": "bcc", "model": "A clean film on a clean face, at 0 K. It is strained to a common cell with at least six of its atoms to a layer, and never to a smaller one or a multiple of that, even where the two lattices match, so it usually meets the face at many different sites. The work of adhesion is the work to part them, or twice the metal's surface energy if that is less. The contact angle follows from it by the Young–Dupré equation.", "method": "r²SCAN+rVV10 with PAW at 450 eV, in the DFT code. The learned potential PET-MAD searched for the face's reconstruction and the film's placing, and DFT relaxed the lowest that it found, with the ceramic's lower half held and the film's outer layers rigid. There is no dipole correction. Each material's crystal and surface energy, and an insulator's band edges, were calculated once beforehand, and aren't among this design's timed runs.", "check_against_measurements": {"summary": "The work of adhesion was compared with published wetting, mostly read at second hand (Samsonov 1980, Xiao 1996, Nicholas 1998, Frage 2002, and others). Nearly all is of liquid drops, whose works were divided by 0.78, the median ratio of the liquids' measured tensions to the calculated surface energies. Only six pairs on these crystals were scored, too few for a verdict. Changes between Ag, Cu, Co and Ni on TiN were 0.89 J/m² off, against 1.68 for predicting none. The one change of substrate was 2.7 J/m² off, against a single doubtful angle for Co on ZrN, so the least change is supported only for a change of metal. On TiN and TiC, Ag, Cu, Co and Sn came out 0.5 to 1.2 J/m² too high. Pairs that reacted in the laboratory or were disputed were left out, though some are allowed here, such as Co on TiC. The angle was not scored, and the height is unchecked. Those six are all on the rock salt structure. Two that were found later, Cu on Mo₂C and Ag on Ti₂SnC, were missed by 0.1 and 0.2 J/m². The second was calculated to wet fully, so its value is just twice silver's surface energy. The other structures are unchecked, as are films of Sb, Bi and compounds.", "properties": {"work of adhesion": {"bar": "missed, with an error in a change of 1.30 J/m² where at most 0.45 was allowed, on 4 independent changes where 8 were needed", "least_change_taken_as_resolved": "1.5 J/m²"}}}, "warnings": ["This face's ending names its highest atoms, or an ionic crystal's highest cation, which needn't make up its whole outer plane."], "work_of_adhesion_J_per_m2": 0.26, "work_to_part_J_per_m2": 0.87, "work_to_part_before_sides_relax_J_per_m2": 1.01, "work_to_part_by_PET_MAD_J_per_m2": 0.72, "given_back_as_sides_relax_J_per_m2": {"film": 0.02, "ceramic": 0.12}, "contact_angle_degrees": 0, "metal_surface_energy_J_per_m2": 0.13, "ceramic_surface_energy_mean_of_both_faces_J_per_m2": 2.48, "first_layer_above_highest_ceramic_atom_angstrom": 2.52, "first_layer_to_nearest_ceramic_atom": {"K–Ti": {"least_angstrom": 4.85, "mean_angstrom": 5.1, "film_atoms": 6, "film_atoms_near_the_least": 4, "near_means_within_angstrom": 0.35}, "K–C": {"least_angstrom": 5.74, "mean_angstrom": 6.2, "film_atoms": 6, "film_atoms_near_the_least": 2, "near_means_within_angstrom": 0.35}, "K–Ga": {"least_angstrom": 3.23, "mean_angstrom": 3.33, "film_atoms": 6, "film_atoms_near_the_least": 6, "near_means_within_angstrom": 0.35}}, "in_the_top_angstrom_of_a_cell_of_the_bare_face": "1 Ga", "area_angstrom2": 121.7, "film_principal_strains": [0.0207, 0.0001], "angle_as_laid_between_film_shortest_in_plane_bond_and_face_shortest_repeat_degrees": 0.0, "k_mesh": [3, 2, 1], "crystals": ["Ti₂GaC is indexed in P63/mmc, with a = 3.061 Å, c = 13.313 Å, as DFT relaxed it. It started from the Materials Project's entry mp-12537, which PET-MAD relaxed first."], "structure_relaxed_by_PET_MAD": {"cell_angstrom": [[-9.184, 0.0, 0.0], [4.592, -13.255, 0.0], [0.0, 0.0, 36.445]], "elements": ["Ti", "Ti", "Ti", "Ti", "Ti", "Ti", "Ti", "Ti", "Ti", "Ti", "Ti", "Ti", "Ti", "Ti", "Ti", "C", "C", "C", "C", "C", "C", "C", "C", "C", "C", "C", "C", "C", "C", "C", "Ti", "Ti", "Ti", "Ti", "Ti", "Ti", "Ti", "Ti", "Ti", "Ti", "Ti", "Ti", "Ti", "Ti", "Ti", "Ga", "Ga", "Ga", "Ga", "Ga", "Ga", "Ga", "Ga", "Ga", "Ga", "Ga", "Ga", "Ga", "Ga", "Ga", "Ti", "Ti", "Ti", "Ti", "Ti", "Ti", "Ti", "Ti", "Ti", "Ti", "Ti", "Ti", "Ti", "Ti", "Ti", "C", "C", "C", "C", "C", "C", "C", "C", "C", "C", "C", "C", "C", "C", "C", "Ti", "Ti", "Ti", "Ti", "Ti", "Ti", "Ti", "Ti", "Ti", "Ti", "Ti", "Ti", "Ti", "Ti", "Ti", "Ga", "Ga", "Ga", "Ga", "Ga", "Ga", "Ga", "Ga", "Ga", "Ga", "Ga", "Ga", "Ga", "Ga", "Ga", "K", "K", "K", "K", "K", "K", "K", "K", "K", "K", "K", "K", "K", "K", "K", "K", "K", "K", "K", "K", "K", "K", "K", "K"], "positions_angstrom": [[-1.531, -9.721, 5.5], [-3.062, -7.07, 5.5], [-4.592, -4.419, 5.5], [-6.123, -1.768, 5.5], [1.53, -9.721, 5.5], [-0.001, -7.07, 5.5], [-1.531, -4.419, 5.5], [-3.062, -1.768, 5.5], [-0.001, -12.372, 5.5], [-4.592, -9.721, 5.5], [-6.123, -7.07, 5.5], [1.53, -4.419, 5.5], [-0.001, -1.768, 5.5], [3.06, -12.372, 5.5], [-3.062, -12.372, 5.5], [-3.062, -10.605, 6.615], [-4.593, -7.954, 6.615], [-6.124, -5.303, 6.615], [-7.654, -2.652, 6.615], [-0.001, -10.605, 6.615], [-1.532, -7.954, 6.615], [-3.062, -5.303, 6.615], [-4.593, -2.652, 6.615], [-6.124, -0.0, 6.615], [3.06, -10.605, 6.615], [1.529, -7.954, 6.615], [-0.001, -5.303, 6.615], [-1.532, -2.652, 6.615], [-3.062, -0.0, 6.615], [-0.001, -0.0, 6.615], [-3.062, -8.837, 7.781], [-4.593, -6.186, 7.781], [-6.124, -3.535, 7.781], [-7.654, -0.884, 7.781], [-0.001, -8.837, 7.781], [-1.532, -6.186, 7.781], [-3.062, -3.535, 7.781], [-4.593, -0.884, 7.781], [-1.532, -11.488, 7.781], [3.06, -8.837, 7.781], [1.53, -6.186, 7.781], [-0.001, -3.535, 7.781], [-1.532, -0.884, 7.781], [1.53, -11.488, 7.781], [-4.593, -11.488, 7.781], [-1.531, -9.72, 9.956], [-3.061, -7.07, 9.956], [-4.592, -4.418, 9.956], [-6.122, -1.767, 9.956], [1.531, -9.72, 9.956], [0.0, -7.07, 9.956], [-1.531, -4.418, 9.956], [-3.061, -1.767, 9.956], [0.0, -12.372, 9.956], [-4.592, -9.72, 9.956], [-6.122, -7.07, 9.956], [1.531, -4.418, 9.956], [0.0, -1.767, 9.956], [3.061, -12.372, 9.956], [-3.061, -12.372, 9.956], [-3.053, -8.844, 12.118], [-4.597, -6.179, 12.105], [-6.132, -3.535, 12.149], [-7.636, -0.883, 12.161], [0.008, -8.844, 12.164], [-1.511, -6.176, 12.138], [-3.058, -3.533, 12.122], [-4.61, -0.886, 12.136], [-1.525, -11.489, 12.162], [3.042, -8.851, 12.144], [1.52, -6.189, 12.161], [0.012, -3.545, 12.157], [-1.52, -0.885, 12.109], [1.53, -11.472, 12.146], [-4.586, -11.483, 12.144], [-3.056, -10.598, 13.297], [-4.596, -7.961, 13.232], [-6.12, -5.305, 13.283], [-7.644, -2.661, 13.302], [0.011, -10.601, 13.316], [-1.528, -7.952, 13.27], [-3.05, -5.293, 13.25], [-4.607, -2.653, 13.275], [-6.125, -0.006, 13.328], [3.053, -10.604, 13.307], [1.519, -7.969, 13.308], [0.004, -5.298, 13.339], [-1.526, -2.654, 13.266], [-3.057, -0.01, 13.24], [0.016, 0.006, 13.267], [-1.541, -9.703, 14.444], [-3.085, -7.056, 14.353], [-4.573, -4.425, 14.404], [-6.13, -1.78, 14.499], [1.532, -9.723, 14.537], [-0.02, -7.066, 14.465], [-1.538, -4.402, 14.459], [-3.063, -1.786, 14.376], [0.023, -12.392, 14.408], [-4.576, -9.716, 14.418], [-6.112, -7.092, 14.386], [-7.628, -4.42, 14.48], [-0.004, -1.75, 14.4], [3.07, -12.408, 14.393], [-3.059, -12.334, 14.474], [-3.11, -8.566, 16.592], [-4.647, -6.168, 16.446], [-5.859, -3.674, 16.747], [-8.196, -0.443, 16.781], [-0.447, -8.63, 16.802], [-1.945, -6.052, 16.67], [-3.048, -3.486, 16.797], [-4.492, -0.965, 16.66], [-1.035, -11.343, 16.765], [3.456, -8.756, 16.737], [1.63, -6.951, 16.741], [0.716, -3.03, 16.75], [-1.641, -1.035, 16.452], [1.582, -11.909, 16.65], [-4.999, -11.416, 16.767], [0.138, -19.034, 19.534], [-1.698, -14.726, 19.38], [1.547, -23.681, 19.32], [-4.533, -18.588, 19.193], [-6.39, -14.315, 19.569], [-3.102, -23.127, 19.315], [-2.262, -20.667, 23.39], [-3.812, -16.267, 23.46], [-5.278, -11.815, 23.455], [2.4, -20.767, 23.368], [0.809, -16.365, 23.457], [-0.615, -11.969, 23.376], [-0.7, -18.544, 27.196], [-2.231, -14.125, 27.196], [0.83, -22.962, 27.196], [-5.292, -18.544, 27.196], [-6.822, -14.125, 27.196], [-3.761, -22.962, 27.196], [-2.231, -20.753, 30.945], [-3.761, -16.335, 30.945], [-5.292, -11.916, 30.945], [2.361, -20.753, 30.945], [0.83, -16.335, 30.945], [-0.7, -11.916, 30.945]]}, "structure_relaxed_by_DFT": {"cell_angstrom": [[-9.184, 0.0, 0.0], [4.592, -13.255, 0.0], [0.0, 0.0, 36.445]], "elements": ["Ti", "Ti", "Ti", "Ti", "Ti", "Ti", "Ti", "Ti", "Ti", "Ti", "Ti", "Ti", "Ti", "Ti", "Ti", "C", "C", "C", "C", "C", "C", "C", "C", "C", "C", "C", "C", "C", "C", "C", "Ti", "Ti", "Ti", "Ti", "Ti", "Ti", "Ti", "Ti", "Ti", "Ti", "Ti", "Ti", "Ti", "Ti", "Ti", "Ga", "Ga", "Ga", "Ga", "Ga", "Ga", "Ga", "Ga", "Ga", "Ga", "Ga", "Ga", "Ga", "Ga", "Ga", "Ti", "Ti", "Ti", "Ti", "Ti", "Ti", "Ti", "Ti", "Ti", "Ti", "Ti", "Ti", "Ti", "Ti", "Ti", "C", "C", "C", "C", "C", "C", "C", "C", "C", "C", "C", "C", "C", "C", "C", "Ti", "Ti", "Ti", "Ti", "Ti", "Ti", "Ti", "Ti", "Ti", "Ti", "Ti", "Ti", "Ti", "Ti", "Ti", "Ga", "Ga", "Ga", "Ga", "Ga", "Ga", "Ga", "Ga", "Ga", "Ga", "Ga", "Ga", "Ga", "Ga", "Ga", "K", "K", "K", "K", "K", "K", "K", "K", "K", "K", "K", "K", "K", "K", "K", "K", "K", "K", "K", "K", "K", "K", "K", "K"], "positions_angstrom": [[-1.531, -9.721, 5.5], [-3.062, -7.07, 5.5], [-4.592, -4.419, 5.5], [-6.123, -1.768, 5.5], [1.53, -9.721, 5.5], [-0.001, -7.07, 5.5], [-1.531, -4.419, 5.5], [-3.062, -1.768, 5.5], [-0.001, -12.372, 5.5], [-4.592, -9.721, 5.5], [-6.123, -7.07, 5.5], [1.53, -4.419, 5.5], [-0.001, -1.768, 5.5], [3.06, -12.372, 5.5], [-3.062, -12.372, 5.5], [-3.062, -10.605, 6.615], [-4.593, -7.954, 6.615], [-6.124, -5.303, 6.615], [-7.654, -2.652, 6.615], [-0.001, -10.605, 6.615], [-1.532, -7.954, 6.615], [-3.062, -5.303, 6.615], [-4.593, -2.652, 6.615], [-6.124, -0.0, 6.615], [3.06, -10.605, 6.615], [1.529, -7.954, 6.615], [-0.001, -5.303, 6.615], [-1.532, -2.652, 6.615], [-3.062, -0.0, 6.615], [-0.001, -0.0, 6.615], [-3.062, -8.837, 7.781], [-4.593, -6.186, 7.781], [-6.124, -3.535, 7.781], [-7.654, -0.884, 7.781], [-0.001, -8.837, 7.781], [-1.532, -6.186, 7.781], [-3.062, -3.535, 7.781], [-4.593, -0.884, 7.781], [-1.532, -11.488, 7.781], [3.06, -8.837, 7.781], [1.53, -6.186, 7.781], [-0.001, -3.535, 7.781], [-1.532, -0.884, 7.781], [1.53, -11.488, 7.781], [-4.593, -11.488, 7.781], [-1.531, -9.72, 9.956], [-3.061, -7.07, 9.956], [-4.592, -4.418, 9.956], [-6.122, -1.767, 9.956], [1.531, -9.72, 9.956], [0.0, -7.07, 9.956], [-1.531, -4.418, 9.956], [-3.061, -1.767, 9.956], [0.0, -12.372, 9.956], [-4.592, -9.72, 9.956], [-6.122, -7.07, 9.956], [1.531, -4.418, 9.956], [0.0, -1.767, 9.956], [3.061, -12.372, 9.956], [-3.061, -12.372, 9.956], [-3.06, -8.847, 12.138], [-4.604, -6.186, 12.101], [-6.138, -3.534, 12.137], [-7.642, -0.876, 12.17], [-0.006, -8.85, 12.181], [-1.513, -6.18, 12.127], [-3.06, -3.532, 12.1], [-4.618, -0.871, 12.146], [-1.532, -11.487, 12.192], [3.037, -8.863, 12.162], [1.518, -6.192, 12.155], [0.018, -3.544, 12.146], [-1.522, -0.878, 12.119], [1.521, -11.476, 12.181], [-4.595, -11.48, 12.166], [-3.064, -10.596, 13.323], [-4.603, -7.96, 13.238], [-6.126, -5.305, 13.266], [-7.644, -2.662, 13.293], [-0.006, -10.602, 13.341], [-1.536, -7.943, 13.277], [-3.051, -5.281, 13.222], [-4.616, -2.648, 13.243], [-6.138, 0.004, 13.351], [3.046, -10.609, 13.336], [1.506, -7.971, 13.302], [0.009, -5.296, 13.317], [-1.521, -2.659, 13.231], [-3.065, -0.012, 13.26], [0.017, 0.005, 13.279], [-1.56, -9.684, 14.472], [-3.091, -7.032, 14.349], [-4.577, -4.42, 14.371], [-6.129, -1.777, 14.479], [1.524, -9.72, 14.536], [-0.031, -7.047, 14.453], [-1.528, -4.4, 14.417], [-3.069, -1.811, 14.354], [0.012, -12.402, 14.46], [-4.579, -9.701, 14.446], [-6.127, -7.086, 14.381], [-7.619, -4.426, 14.47], [-0.012, -1.769, 14.4], [3.071, -12.432, 14.421], [-3.082, -12.331, 14.496], [-3.225, -8.419, 16.63], [-4.772, -6.134, 16.424], [-5.739, -3.499, 16.699], [-8.365, -0.424, 16.741], [-0.656, -8.419, 16.878], [-1.974, -5.998, 16.58], [-3.009, -3.574, 16.567], [-4.484, -1.088, 16.624], [-0.654, -11.02, 16.67], [3.406, -8.856, 16.764], [1.589, -7.201, 16.619], [0.893, -2.994, 16.649], [-1.691, -1.195, 16.463], [1.649, -12.032, 16.72], [-5.016, -11.374, 16.682], [0.39, -18.983, 19.592], [-1.8, -14.575, 19.421], [1.608, -23.688, 19.235], [-4.384, -18.538, 19.049], [-6.411, -14.055, 19.67], [-3.169, -23.056, 19.393], [-2.132, -20.69, 23.419], [-3.786, -16.325, 23.396], [-5.16, -11.825, 23.482], [2.507, -20.832, 23.366], [0.838, -16.386, 23.47], [-0.577, -11.986, 23.398], [-0.693, -18.537, 27.22], [-2.224, -14.119, 27.22], [0.837, -22.956, 27.22], [-5.285, -18.537, 27.22], [-6.816, -14.119, 27.22], [-3.754, -22.956, 27.22], [-2.224, -20.746, 30.969], [-3.754, -16.328, 30.969], [-5.285, -11.909, 30.969], [2.368, -20.746, 30.969], [0.837, -16.328, 30.969], [-0.693, -11.909, 30.969]]}, "work_of_adhesion_is_capped": "The calculated work to part is larger than the metal's own work of cohesion, so the work of adhesion is the latter. The work to part is the interface's, and a margin of under about 0.1 J/m² doesn't settle which would break first.", "notes_on_the_results": {"warnings": ["The ceramic's top, from which the height is taken, is at its highest Ga, and 0.31 Å above the bare face's. Of the atoms in its outer 1 Å, 6 of 15 Ga have risen by 0.11 to 0.31 Å and 2 of 15 Ga have sunk by 0.11 to 0.15 Å. The rest have kept their heights within 0.1 Å."]}, "run_times": ["search of a film's placings with PET-MAD (144 atoms): 84 s on 16 vCPUs (AMD EPYC).", "r²SCAN+rVV10 relaxation of a slab, 5 runs (24 to 144 atoms): 16 to 1,893 s each on 16 vCPUs (AMD EPYC, Intel Xeon)."]}